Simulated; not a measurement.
{"formula": "Sc3Rh2Zn", "space_group": "P4/mmm", "property": "optical response and colour of a metal", "method": {"name": "r²SCAN", "program": "dft", "known_error": "In our tests on 21 metals, its reflectance near 633 nm missed the measured one by 4 percentage points in the median, but by 19 to 28 in copper, TiN and AuAl₂, and in an earlier test by 38 in VN."}, "notes": ["The spectrum is that of independent particles, without local fields or spin–orbit coupling. The free electrons' damping isn't calculated, but taken as 0.1 eV. The transitions between bands are smeared by 0.1 eV, and their lifetimes, which would smooth peaks and dips, are left out.", "A reflectance is a flat surface's at normal incidence, and the colour is that of its mirror reflection in daylight. They and ε are means over polarisations. The film is free-standing and has that mean ε, and the sunlight is AM1.5G. The sphere is far smaller than the wavelength, and a value for a range is a mean over photon energy.", "The lowest plasmon is taken as the first energy at which ε₁ rises through zero with an ε₂ under 2, or under 5 if that zero is sharp. The strongest peak of energy loss can lie far higher. Over 8 eV ε₁ often grazes zero, so the plasmon can be many eV wide, and another zero could have counted. Its energy hasn't been tested against measurement."], "structure": {"cell": {"a": 3.217, "c": 9.972}, "sites": [["Sc", "1a", 0, 0, 0], ["Sc", "2g", 0, 0, 0.3229], ["Rh", "2h", 0.5, 0.5, 0.1638], ["Zn", "1d", 0.5, 0.5, 0.5]], "relaxed_in": "r²SCAN", "starting_structure": "a calculated one from the Alexandria database"}, "values": {"unscreened_plasma_energy_of_free_electrons_eV": 4.52, "polarisation_of_plasmon_and_onset": "none, as they are those of the mean ε", "lowest_plasmon_eV": 12.33, "interband_onset_eV": null, "reflectance_percent": {"450 nm": 35, "550 nm": 45, "633 nm": 54, "650 nm": 54}, "permittivity_at_633_nm": {"ε1": -4.1, "ε2": 13}, "interband_ε2": {"0.5 eV": 55, "0.75 eV": 23, "1 eV": 30, "1.25 eV": 27, "1.5 eV": 18, "2 eV": 12, "3 eV": 8.4, "5 eV": 12}, "plasmonic_quality_−ε1/ε2_at_633_nm": 0.33, "colour_CIELAB": {"L*": 73, "a*": 5, "b*": 12, "C*": 13}, "sunlight_absorbed_by_an_opaque_piece_percent": 43, "daylight_through_a_10_nm_film_percent": 41, "width_of_hyperbolic_range_eV": 0.0, "absorption_of_a_small_sphere_in_water_um2_per_um3": {"400 to 700 nm": 22, "700 to 1350 nm": 6.5}, "mean_interband_ε2_from_800_to_2500_nm": 28}, "ground_state": {"method": "r²SCAN", "program": "dft", "energy_above_hull_meV_per_atom": 5, "magnetic_order": "none"}, "notes_on_the_results": {"notes": ["The mean ε₁ first rises through zero at 2.42 eV, but with an ε₂ of 7.8 that is too damped to count as a plasmon. The lowest zero that is sharp, or has little loss, is the plasmon at 12.33 eV.", "Up to 8 eV, the mean ε₂ of the transitions between bands has a local peak of 18 at 4.4 eV. It is already over 1 at 0.3 eV, the lowest energy that is looked at, so no onset is given. A clear window, in which it stays under 1 just above the plasmon, is looked for only where the plasmon lies under 5 eV.", "At 633 nm, depending on the polarisation, it reflects 52% across c and 57% along c, a contrast of 6 points by the unrounded values.", "Between 0.5 and 5 eV, a small sphere of it in water absorbs with its most prominent peak at 2.28 eV, where its cross-section for each volume is 25 μm² per μm³ and ε is −0.04 + 7.3i for the polarisation that absorbs most. By 5 eV that cross-section has risen further, to 45. The sphere's plasmon needs ε₁ near −3.5 and a small ε₂.", "From 2.29 eV to 2.78 eV, ε₁ is negative for one polarisation and positive for another, and that is the widest of several such stretches. But to count as hyperbolic it has to be larger in size than ε₂ in both, and no such range is 0.05 eV wide. Within that stretch it comes nearest at 2.48 eV, where ε is 3.1 + 7.3i across c and −3.6 + 8.6i along c."]}, "run_times": {"this_property": ["r²SCAN single point with independent-particle optics (6 atoms, 588 k-points, 147-point k-mesh for the optics, 98 bands, k·p interpolation between the k-points): 77 s on 4 vCPUs (Intel Xeon)."]}}